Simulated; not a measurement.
{"material": "amorphous SiO₂/largely crystalline HfO₂ with an oxide layer of 50% Bi and 50% Ca", "family": "dipole layers between amorphous silica and largely crystalline hafnia", "design": {"dopant": "Ca", "codopant": "Bi", "share": 50}, "added_cations_1e14_per_cm2": {"Bi": 3.63, "Ca": 3.63}, "method": "Learned potentials made this structure. NEP89 quenched the two films, and PET-MAD relaxed them, and then, with every mass set to 25 u, melted the middle of the stack at 5000 K, held it at 3200 K for 4.5 ps, cooled it to 1400 K in 9 ps and then to 100 K, and relaxed it. r²SCAN at 500 eV (PAW, Γ point, dipole correction) then relaxed it for up to 12 steps, towards 0.12 eV/Å. Atoms tagged 0 stayed where the potentials put them, and those tagged 2 moved as one body. The undoped stacks' and crystalline oxides' values were calculated beforehand in the DFT code, with the same PAW files. A threshold shift is the vacuum step of a blank, which is the same stack with a layer of HfO₂, less this stack's.", "check_against_measurements": "This method missed its check: for six elements, differences between mean shifts were 0.32 V off, where 0.25 was allowed and predicting no change gives 0.44. That supports a large change's direction, and not its size. The other quantities are unchecked. No measured shift was compared for Bi. No measured shift was compared for Ca.", "limits": "There is no silicon channel, gate metal or fixed charge, and the layer was put at the interface by hand. The potentials have no explicit long-range electrostatics. PET-MAD's energies favour large dipoles more than r²SCAN's do, so it probably exaggerates differences between layers. The slab's free faces can set its gap. The melt's height is fixed by an assumed volume for each oxide, which the added thickness mostly repeats.", "note": "This is one small glass. Its step scatters from glass to glass by 0.6 to 1.2 V, depending on the layer, so only the mean of many is a prediction. A state's shares are as the DFT code divides it among the atoms, and another division would give other shares.", "zero_of_the_shifts": "The blank only adds HfO₂ to HfO₂, which should shift nothing, yet its vacuum step lies 0.26 ± 0.05 V from that of the stack with no layer, for an unknown cause. So the zero of these shifts is unsure by about that much, and those from the blank were mostly more negative than the measured ones.", "threshold_shift_of_all_cells_V": {"mean": -0.897, "standard_error": 0.081, "cells": 127, "mean_from_the_stack_with_no_layer": -0.626}, "r2SCAN": {"vacuum_step_hafnia_less_silica_eV": -1.582, "slab_gap_eV": 3.156, "highest_filled_state_shares": {"Si": 0.03, "O": 0.93, "Hf": 0.01, "Ca": 0.02, "Bi": 0.02}, "lowest_empty_state_shares": {"Si": 0.0, "O": 0.38, "Hf": 0.62, "Ca": 0.0, "Bi": 0.0}, "threshold_shift_V": 0.421, "largest_force_left_eV_per_angstrom": 0.112, "dopants": {"Bi": {"effective_coordination_number": 3.45, "oxygen_bond_angstrom": 2.165, "share_of_its_oxygens_on_Si": 0.31, "share_of_its_oxygens_on_Hf": 0.62}, "Ca": {"effective_coordination_number": 4.91, "oxygen_bond_angstrom": 2.334, "share_of_its_oxygens_on_Si": 0.5, "share_of_its_oxygens_on_Hf": 0.44}}, "Si_O_Si_bridges": 45, "oxygens_on_one_Si": 7, "O_O_bonds": 0}, "structure_from_the_learned_potentials": {"cell_angstrom": [10.5, 10.5, 30.0], "elements": "Si Si O O Si O Si O Si Si O O O O O O Si O O Si O O Si O O O O O Si O O O O Si O O Si Si O O Si O Si Si O O Si Si O O O O O O Si O O O O O O O Si O O Si O Si Si O O Si O O O O O O Hf O Hf O O O Hf O O O O O O O Hf O O Hf O O O Hf O Hf Hf Hf Hf O Hf O Hf Hf O Hf O O O O O Hf O O Hf Hf O O Hf Hf O O O O O O O O O Hf Hf O O O Hf O Hf Hf O Ca O O O Ca Bi O O O O Bi O Ca Ca Bi O Bi", "tags": "010100001110000111011110010011111110011000011100010101100011100111101110222111122111211111221222111121221221211221212112212121111211122211211112111111111111111111", "positions_angstrom": [[4.026, 0.804, 6.429], [2.865, 6.12, 13.127], [7.85, 9.579, 5.583], [8.058, 6.545, 10.095], [6.425, 9.243, 6.341], [7.815, 1.216, 8.797], [9.622, 6.257, 6.258], [5.628, 2.714, 9.076], [4.646, 8.066, 11.714], [2.794, 2.627, 10.96], [2.194, 5.866, 11.642], [0.784, 2.546, 5.738], [5.471, 4.987, 5.79], [0.204, 5.222, 5.558], [9.85, 6.064, 7.877], [3.543, 7.833, 10.512], [7.137, 2.459, 9.619], [1.828, 9.931, 9.781], [6.724, 6.075, 7.85], [7.17, 5.455, 9.292], [0.012, 4.524, 10.125], [3.627, 3.894, 10.463], [0.031, 3.783, 11.592], [9.876, 7.841, 5.911], [8.093, 5.905, 5.749], [4.748, 9.54, 12.346], [2.8, 4.302, 5.678], [1.184, 4.244, 7.751], [7.681, 7.923, 10.948], [6.929, 2.018, 11.152], [1.564, 6.43, 9.18], [2.21, 1.944, 9.626], [7.302, 3.09, 13.497], [4.76, 4.06, 9.352], [5.718, 5.197, 9.985], [3.598, 0.368, 7.963], [8.024, 10.09, 8.707], [2.13, 7.054, 10.544], [6.076, 7.824, 11.053], [4.524, 2.376, 6.273], [1.084, 0.961, 6.042], [5.212, 10.276, 5.957], [9.383, 9.387, 6.153], [9.786, 1.095, 12.524], [10.091, 4.698, 12.803], [3.698, 1.718, 11.916], [1.238, 4.073, 6.139], [2.177, 0.593, 8.751], [4.113, 4.438, 7.93], [5.662, 1.048, 13.389], [6.049, 7.687, 5.942], [4.254, 6.988, 12.888], [2.629, 0.649, 5.561], [8.107, 9.284, 10.115], [6.978, 1.705, 12.744], [6.734, 9.429, 7.943], [9.28, 9.691, 7.758], [1.032, 0.646, 7.629], [7.854, 3.931, 9.313], [1.561, 3.166, 11.876], [1.02, 8.092, 11.203], [10.432, 10.447, 5.46], [4.257, 4.004, 6.373], [8.274, 0.691, 12.989], [8.385, 7.861, 12.38], [1.344, 9.713, 11.315], [10.42, 10.399, 11.643], [0.467, 5.274, 8.771], [3.958, 0.38, 12.907], [0.167, 1.422, 13.875], [2.394, 10.138, 12.419], [6.55, 6.152, 6.256], [5.488, 9.867, 23.728], [7.954, 8.448, 22.385], [2.939, 9.99, 23.841], [3.568, 8.549, 18.147], [6.805, 6.591, 20.236], [0.133, 1.242, 21.753], [2.841, 3.159, 18.179], [10.462, 10.018, 23.884], [9.79, 1.444, 23.531], [3.234, 4.728, 13.859], [0.168, 8.306, 21.763], [8.141, 7.005, 16.34], [9.557, 4.781, 23.398], [7.749, 10.159, 16.194], [8.882, 8.724, 18.812], [3.827, 1.288, 17.971], [4.035, 3.133, 19.862], [0.217, 4.896, 21.749], [3.05, 6.648, 23.769], [7.978, 4.596, 22.214], [5.166, 1.442, 19.716], [0.554, 3.107, 23.678], [8.423, 6.473, 23.859], [6.71, 10.052, 22.158], [6.345, 1.266, 17.974], [6.489, 3.3, 16.26], [5.424, 4.983, 21.766], [2.796, 6.563, 18.285], [5.518, 1.392, 21.922], [5.008, 8.478, 19.657], [4.193, 8.33, 23.28], [1.883, 3.103, 22.152], [7.523, 10.094, 18.167], [2.706, 8.357, 21.865], [1.595, 10.054, 22.235], [9.417, 3.352, 19.288], [4.245, 1.144, 23.532], [0.009, 1.592, 19.602], [1.454, 6.584, 20.109], [9.615, 8.123, 23.436], [0.363, 6.533, 23.74], [5.412, 8.395, 21.672], [2.784, 4.895, 21.925], [3.98, 10.24, 19.97], [5.771, 1.834, 24.54], [5.523, 4.837, 19.695], [9.506, 6.34, 19.274], [8.641, 3.053, 24.24], [6.919, 6.422, 22.342], [0.228, 4.808, 19.665], [8.029, 0.963, 22.81], [1.289, 1.671, 18.128], [4.313, 5.031, 23.434], [7.79, 6.847, 18.304], [6.35, 8.355, 18.138], [4.22, 6.625, 19.758], [4.216, 4.839, 18.034], [3.469, 3.108, 23.603], [1.049, 10.077, 19.87], [6.578, 3.021, 19.806], [9.94, 8.978, 14.861], [5.542, 6.86, 23.716], [2.723, 1.239, 22.011], [1.677, 6.558, 22.171], [7.686, 2.917, 17.992], [8.926, 1.009, 18.535], [6.001, 4.386, 24.22], [1.375, 3.089, 20.188], [2.499, 10.282, 18.264], [9.082, 2.953, 16.419], [0.127, 8.132, 19.535], [6.83, 2.901, 23.3], [3.08, 6.509, 16.318], [1.583, 8.148, 15.647], [1.744, 6.976, 13.867], [3.322, 3.235, 16.159], [6.596, 10.207, 20.115], [2.217, 2.619, 14.135], [4.446, 5.013, 15.725], [1.548, 4.804, 18.158], [3.472, 0.755, 14.412], [9.677, 2.392, 11.539], [7.088, 4.958, 18.224], [7.883, 8.51, 14.81], [1.132, 7.891, 17.914], [5.114, 1.469, 15.809], [10.326, 6.883, 12.758], [8.054, 4.182, 15.066], [1.638, 10.216, 16.464], [10.18, 0.493, 15.82]]}, "structure_after_r2SCAN": {"cell_angstrom": [10.5, 10.5, 30.0], "elements": "Si Si O O Si O Si O Si Si O O O O O O Si O O Si O O Si O O O O O Si O O O O Si O O Si Si O O Si O Si Si O O Si Si O O O O O O Si O O O O O O O Si O O Si O Si Si O O Si O O O O O O Hf O Hf O O O Hf O O O O O O O Hf O O Hf O O O Hf O Hf Hf Hf Hf O Hf O Hf Hf O Hf O O O O O Hf O O Hf Hf O O Hf Hf O O O O O O O O O Hf Hf O O O Hf O Hf Hf O Ca O O O Ca Bi O O O O Bi O Ca Ca Bi O Bi", "tags": "010100001110000111011110010011111110011000011100010101100011100111101110222111122111211111221222111121221221211221212112212121111211122211211112111111111111111111", "positions_angstrom": [[4.026, 0.804, 6.429], [2.721, 6.224, 13.102], [7.85, 9.579, 5.583], [8.045, 6.556, 10.115], [6.425, 9.243, 6.341], [7.815, 1.216, 8.797], [9.622, 6.257, 6.258], [5.628, 2.714, 9.076], [4.597, 8.113, 11.696], [2.763, 2.63, 10.898], [2.141, 5.904, 11.594], [0.784, 2.546, 5.738], [5.471, 4.987, 5.79], [0.204, 5.222, 5.558], [9.85, 6.064, 7.877], [3.537, 7.849, 10.463], [7.145, 2.476, 9.594], [1.894, 9.993, 9.857], [6.724, 6.075, 7.85], [7.17, 5.462, 9.289], [-0.009, 4.569, 10.138], [3.635, 3.897, 10.471], [0.005, 3.738, 11.556], [9.876, 7.841, 5.911], [8.093, 5.905, 5.749], [4.748, 9.604, 12.278], [2.8, 4.302, 5.678], [1.184, 4.244, 7.751], [7.641, 7.939, 10.951], [6.936, 2.091, 11.137], [1.575, 6.434, 9.127], [2.18, 2.004, 9.54], [7.351, 3.051, 13.54], [4.762, 4.06, 9.351], [5.726, 5.193, 9.988], [3.598, 0.368, 7.963], [8.024, 10.09, 8.707], [2.12, 7.079, 10.482], [6.041, 7.797, 11.094], [4.524, 2.376, 6.273], [1.084, 0.961, 6.042], [5.212, 10.276, 5.957], [9.383, 9.387, 6.153], [9.757, 1.107, 12.472], [10.034, 4.611, 12.788], [3.622, 1.634, 11.8], [1.238, 4.073, 6.139], [2.177, 0.593, 8.751], [4.113, 4.438, 7.93], [5.624, 1.112, 13.317], [6.049, 7.687, 5.942], [4.104, 7.119, 12.908], [2.629, 0.649, 5.561], [8.075, 9.292, 10.122], [6.97, 1.737, 12.71], [6.734, 9.429, 7.943], [9.28, 9.691, 7.758], [1.032, 0.646, 7.629], [7.864, 3.946, 9.283], [1.542, 3.162, 11.834], [0.99, 8.104, 11.12], [10.432, 10.447, 5.46], [4.257, 4.004, 6.373], [8.241, 0.675, 12.912], [8.348, 7.899, 12.386], [1.347, 9.7, 11.354], [10.425, 10.386, 11.663], [0.467, 5.274, 8.771], [3.934, 0.411, 12.882], [0.105, 1.532, 13.809], [2.366, 10.023, 12.533], [6.55, 6.152, 6.256], [5.218, 10.285, 23.578], [7.683, 8.866, 22.235], [2.668, 10.408, 23.691], [3.312, 8.942, 18.023], [6.54, 7.02, 20.089], [-0.137, 1.656, 21.6], [2.62, 3.527, 18.045], [10.191, 10.436, 23.734], [9.519, 1.862, 23.381], [3.131, 4.846, 13.815], [-0.112, 8.702, 21.606], [7.862, 7.323, 16.183], [9.286, 5.199, 23.248], [7.358, 10.54, 16.029], [8.672, 9.114, 18.556], [3.623, 1.666, 17.874], [3.79, 3.522, 19.743], [-0.051, 5.313, 21.593], [2.779, 7.066, 23.618], [7.707, 5.014, 22.064], [4.935, 1.838, 19.583], [0.283, 3.525, 23.527], [8.152, 6.892, 23.709], [6.439, 10.47, 22.008], [6.134, 1.687, 17.85], [6.339, 3.675, 16.094], [5.161, 5.39, 21.625], [2.565, 6.94, 18.088], [5.247, 1.81, 21.772], [4.762, 8.849, 19.518], [3.922, 8.748, 23.129], [1.612, 3.521, 22.002], [7.274, 10.484, 18.012], [2.435, 8.775, 21.715], [1.324, 10.472, 22.084], [9.178, 3.749, 19.169], [3.974, 1.562, 23.382], [-0.232, 1.992, 19.459], [1.21, 6.988, 19.946], [9.344, 8.541, 23.286], [0.092, 6.951, 23.59], [5.144, 8.801, 21.534], [2.513, 5.313, 21.774], [3.734, 10.627, 19.858], [5.5, 2.252, 24.389], [5.279, 5.226, 19.563], [9.261, 6.734, 19.104], [8.37, 3.471, 24.09], [6.648, 6.84, 22.191], [-0.004, 5.214, 19.504], [7.758, 1.382, 22.66], [1.065, 2.052, 17.994], [4.042, 5.449, 23.283], [7.543, 7.244, 18.145], [6.102, 8.749, 18.006], [3.965, 6.999, 19.592], [3.997, 5.191, 17.896], [3.198, 3.526, 23.452], [0.807, 10.46, 19.717], [6.342, 3.417, 19.699], [9.753, 9.313, 14.899], [5.271, 7.278, 23.565], [2.452, 1.657, 21.86], [1.406, 6.976, 22.02], [7.475, 3.333, 17.885], [8.686, 1.393, 18.415], [5.73, 4.804, 24.069], [1.126, 3.499, 20.038], [2.297, 10.692, 18.164], [8.936, 3.421, 16.381], [-0.096, 8.512, 19.314], [6.56, 3.319, 23.15], [3.008, 6.913, 16.162], [1.559, 8.558, 15.37], [1.526, 7.036, 13.79], [3.184, 3.521, 16.077], [6.349, 10.602, 19.968], [2.151, 2.728, 14.13], [4.34, 5.297, 15.652], [1.327, 5.186, 17.996], [3.456, 0.862, 14.372], [9.664, 2.351, 11.419], [6.826, 5.352, 18.107], [7.708, 8.843, 14.664], [0.89, 8.218, 17.688], [5.16, 1.69, 15.658], [10.226, 6.771, 12.538], [7.961, 4.467, 14.886], [1.438, 10.592, 16.336], [9.991, 0.775, 15.765]]}, "run_times": ["melt and quench of 2 cells with the learned potential PET-MAD, 64 runs (162 atoms): 3,067 to 6,773 s each on 4 vCPUs (AMD EPYC, Intel Xeon).", "r²SCAN relaxation, 128 runs (162 atoms): 112 to 903 s each on 16 vCPUs (AMD EPYC, Intel Xeon).", "HSE06 single point, 4 runs (162 atoms): 463 to 796 s each on 16 vCPUs (AMD EPYC)."]}